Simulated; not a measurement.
{"formula": "CaZn2Si2O7·H2O", "space_group": "Aea2", "property": "dielectric response", "method": {"name": "r²SCAN perturbation theory, at 0 K", "program": "dft"}, "notes": ["Harmonic stretches of bonds to H lie several per cent above the real ones.", "Any group that turns in the real crystal, and would add to the static permittivity, is held here in one orientation.", "The indices and the reflectance, at normal incidence, hold well below the gap and above the vibrations, and the polarisability is by Clausius and Mossotti's relation. A single permittivity is a mean over directions, and the single index and the reflectance follow from the mean electronic permittivity. The principal indices are listed lowest first, and the birefringence is their spread.", "Tensors have x along a and y in the plane of a and b, and a Born tensor is that of the atom at its site's listed position, with a row for each direction of the field. An element's sites are numbered in the structure's order.", "The listed frequencies are harmonic, at Γ and transverse, with each degenerate set given once. Stability away from Γ wasn't calculated.", "The static permittivity is for a cell that keeps its shape, so it leaves out any part from a piezoelectric strain.", "The remaining notes are on the crystal's structure and ground state.", "The gap in r²SCAN is typically 20 to 30% too narrow, by our tests."], "values": {"static_permittivity": 7.48, "electronic_permittivity": 2.83, "ionic_permittivity": 4.65, "refractive_index": 1.68, "principal_refractive_indices": [1.681, 1.681, 1.689], "birefringence": 0.008, "reflectance_below_the_gap": 0.065, "electronic_polarisability_Å3_per_formula_unit": 15.2, "static_permittivity_tensor": [[7.84, 0, 0], [0, 7.78, 0], [0, 0, 6.84]], "electronic_permittivity_tensor": [[2.83, 0, 0], [0, 2.83, 0], [0, 0, 2.85]], "born_charges_e": [{"site": "Ca", "mean": 2.49, "tensor": [[2.37, -0.06, 0], [-0.04, 2.7, 0], [0, 0, 2.39]]}, {"site": "Zn", "mean": 2.04, "tensor": [[2.03, -0.15, -0.04], [0.02, 2.06, 0.02], [-0.06, 0.03, 2.02]]}, {"site": "H", "mean": 0.58, "tensor": [[0.62, -0.16, 0.3], [-0.12, 0.48, -0.14], [0.32, -0.21, 0.66]]}, {"site": "Si", "mean": 3.08, "tensor": [[3.11, 0.08, -0.1], [0.09, 2.86, 0.01], [0.37, 0.01, 3.27]]}, {"site": "O1", "mean": -1.19, "tensor": [[-1.12, 0.19, 0], [0.12, -1.0, 0], [0, 0, -1.44]]}, {"site": "O2", "mean": -1.87, "tensor": [[-2.73, -0.06, 0], [-0.08, -1.11, 0], [0, 0, -1.77]]}, {"site": "O3", "mean": -1.84, "tensor": [[-1.74, 0.09, 0.15], [0.04, -1.94, -0.43], [0.07, -0.43, -1.83]]}, {"site": "O4", "mean": -1.77, "tensor": [[-1.68, -0.01, 0.28], [0, -1.98, 0.47], [0.19, 0.43, -1.64]]}, {"site": "O5", "mean": -1.81, "tensor": [[-1.59, 0.03, -0.6], [0, -1.78, 0.02], [-0.71, 0.04, -2.05]]}], "infrared_active_frequencies_cm-1": [59, 75, 82, 91, 103, 109, 122, 146, 146, 149, 159, 174, 176, 183, 191, 194, 199, 220, 221, 239, 242, 255, 267, 272, 275, 296, 302, 334, 350, 365, 388, 389, 402, 440, 444, 446, 466, 480, 487, 516, 547, 552, 571, 580, 584, 625, 672, 677, 705, 714, 718, 853, 869, 903, 913, 918, 929, 934, 939, 944, 958, 979, 1694, 3466, 3481, 3493], "permittivity_that_each_adds": [0.14, 0.02, 0.0, 0.04, 0.25, 0.28, 0.12, 0.18, 0.0, 0.0, 0.11, 0.01, 0.0, 0.36, 0.01, 0.02, 0.01, 0.48, 0.02, 0.75, 0.01, 0.04, 0.18, 0.01, 0.18, 0.0, 0.11, 0.03, 0.02, 0.0, 0.0, 0.0, 0.01, 0.01, 0.01, 0.0, 0.05, 0.04, 0.2, 0.12, 0.04, 0.0, 0.1, 0.0, 0.0, 0.0, 0.03, 0.0, 0.03, 0.02, 0.03, 0.07, 0.01, 0.07, 0.08, 0.01, 0.12, 0.0, 0.13, 0.01, 0.0, 0.01, 0.01, 0.01, 0.01, 0.0], "other_optical_frequencies_cm-1": [104, 120, 162, 175, 180, 266, 307, 323, 354, 405, 447, 485, 577, 588, 627, 721, 907, 950, 958, 1694, 3467], "highest_polar_longitudinal_frequency_cm-1": 3498}, "measured": ["Measured on CaZn2Si2O7(H2O) (junitoite): refractive index 1.664 (at 589 nm)."], "structure": {"cell": {"a": 12.492, "b": 6.292, "c": 8.537}, "sites": [["Ca", "4a", 0, 0, 0], ["Zn", "8b", 0.2472, 0.2421, 0.3824], ["H", "8b", 0.0469, 0.421, 0.8392], ["Si", "8b", 0.1183, 0.0038, 0.6227], ["O", "4a", 0, 0, 0.2684], ["O", "4a", 0, 0, 0.7133], ["O", "8b", 0.122, 0.3014, 0.0042], ["O", "8b", 0.128, 0.2243, 0.5272], ["O", "8b", 0.2069, 0.4936, 0.2628]], "relaxed_in": "r²SCAN", "starting_structure": "a measured one from the Crystallography Open Database"}, "ground_state": {"method": "r²SCAN", "program": "dft", "energy_above_hull_meV_per_atom": 2, "magnetic_order": "none"}, "notes_on_the_results": {"notes": ["Of the 4.65 that the ions add to the mean permittivity, 0.75 comes from the vibration at 239 cm⁻¹ (kinetic energy 67% O and 26% Zn) and 0.48 from that at 220 cm⁻¹ (45% Ca and 43% O). The lowest vibration that adds 0.1 or more is at 59 cm⁻¹ (52% O, 35% Zn and 12% Si), and adds 0.14. The polar vibrations' mean frequency, weighted by what each adds and taken over inverse squares, is 168 cm⁻¹.", "The lowest optical vibration's kinetic energy is 52% O, 35% Zn and 12% Si, and the highest one's 92% H."], "on_the_method": {"known_error": "In our tests against measurements, in r²SCAN, electronic permittivities of main-group and closed-shell compounds were typically 4% too high (65 crystals), and static ones under 20 were 4% off (85, mostly measured at room temperature), but no tested crystal was molecular or hydrogen-bonded."}}, "run_times": {"this_property": ["r²SCAN DFPT Γ-point phonons, permittivity and Born charges with their ground state (30 atoms, 30 k-points, further k-points of its own for the field's response): 89 s on 16 vCPUs (AMD EPYC)."]}}